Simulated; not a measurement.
{"formula": "MnGa2O4", "space_group": "Fd-3m", "property": "surface energy and band edges", "of": {"face": "(1 1 0)", "terminations": ["MnGaO2, with O at 1.33 Å beneath it as cut", "O, with Ga at 0.17 Å beneath it as cut"]}, "method": {"name": "r²SCAN+U (U = 1.7 eV on Mn) on a slab", "program": "dft"}, "notes": ["The cut breaks 15.8 Ga–O (2.00 Å) and 4.0 Mn–O (2.04 Å) bonds per nm², for the two new faces together.", "The slab's two sides differ, so its energy and stress are their means, and any pair of numbers is in the order of the terminations.", "With a U, the d or f electrons at a face may have several states, and no other was sought.", "The slab is bare and stoichiometric. A learned potential (PET-OMat) chose its cut.", "The remaining notes are on the crystal's structure and ground state.", "In our tests on oxides of divalent Mn or Ni, the gap in r²SCAN with a U was mostly too narrow, by up to 1.8 eV.", "r²SCAN+U can choose the wrong magnetic order, or give one to a crystal that really has none."], "caution": "Some of these results are doubtful; see the notes after them.", "structure": {"origin_choice": 2, "cell": {"a": 8.454}, "sites": [["Mn", "8a", 0.125, 0.125, 0.125], ["Ga", "16d", 0.5, 0.5, 0.5], ["O", "32e", 0.2642, 0.2642, 0.2642]], "relaxed_in": "r²SCAN+U (U = 1.7 eV on Mn)", "starting_structure": "a calculated one from the Open Quantum Materials Database", "slab": {"atoms": 84, "thickness_A": 17.9, "surface_cell": {"a": 5.98, "b": 8.45, "gamma": 90.0}}}, "values": {"mean_surface_energy_J_per_m2": null, "ionisation_energy_eV": null, "electron_affinity_eV": null}, "ground_state": {"method": "r²SCAN+U", "program": "dft", "energy_above_hull_meV_per_atom": 0, "magnetic_order": "antiferromagnetic"}, "notes_on_the_results": {"notes": ["As cut, the slab has an electric field inside, from a polar cut or from charge that passes between its sides, and it wasn't relaxed. Another termination of this face needn't have one. Such a field tilts a slab's levels, and makes its energy depend on its thickness. So its figures are unreliable, and none is given as a value."], "on_the_method": {"known_error": "None applies, since it gives no value."}}, "run_times": {"this_property": ["The learned potential PET-OMat, first guess at the structure, which DFT may not use (14 atoms): 10 s on 4 vCPUs (AMD EPYC).", "The learned potential PET-OMat, screening and relaxations of candidate slabs, 4 runs (at most 96 atoms): from 69 s (1 face) to 5.7 min (7 faces) on 16 vCPUs, summing to 11 min.", "r²SCAN+U relaxation in a fixed cell, 6 runs (spin-polarised, cell with vacuum): from 44 s (56 atoms, 6 k-points, 5 steps) to 7.9 min (140 atoms, 12 k-points, 6 steps) on 16 vCPUs (AMD EPYC), summing to 18 min.", "r²SCAN+U single point, 21 runs (spin-polarised): from 27 s (56 atoms, 6 k-points, cell with vacuum) to 26 min (84 atoms, 70 k-points, cell with vacuum) on 16 vCPUs (AMD EPYC), summing to 91 min.", "r²SCAN+U single point, 5 runs (spin-polarised): from 22 s (14 atoms, 80 k-points) to 58 s (14 atoms, 240 k-points) on 4 vCPUs (AMD EPYC), summing to 2.8 min.", "r²SCAN+U single point with band energies, 3 runs (spin-polarised, cell with vacuum): from 3.9 min (84 atoms, 20 k-points, bands at 22 k-points) to 11 min (140 atoms, 15 k-points, bands at 18 k-points) on 16 vCPUs (AMD EPYC), summing to 21 min.", "r²SCAN+U single point with band energies (14 atoms, 4×4×4 k-mesh, bands at 1 k-point, spin-polarised): 11 s on 4 vCPUs (AMD EPYC).", "HSE06 single point with band energies (14 atoms, 4×4×4 k-mesh, bands at 1 k-point, spin-polarised): 34 s on 16 vCPUs (AMD EPYC).", "HSE06 single point, 3 runs (spin-polarised, cell with vacuum): from 3.4 min (56 atoms, 6 k-points) to 12 min (84 atoms, 6 k-points) on 16 vCPUs (AMD EPYC), summing to 19 min.", "Together these used 43 vCPU-hours.", "These runs were for 7 cuts of its faces together."]}}